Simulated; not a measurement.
{"material": "CaZrO₃/Sr₀.₅Pb₀.₅Sn₀.₅Ti₀.₅O₃ on CaZrO₃(001)", "family": "junctions of perovskite oxides", "design": {"substrate": "CaZrO3", "face": "001", "first": "CaZrO3", "second": "Sr0.5Pb0.5Sn0.5Ti0.5O3"}, "junction": "CaZrO₃/Sr₀.₅Pb₀.₅Sn₀.₅Ti₀.₅O₃ on CaZrO₃(001)", "structure": "perovskite", "substrate": "CaZrO₃", "face": "(001)", "method": {"program": "dft", "version": "0.2.0 for most permittivities and relaxations of superlattices", "settings": "PAW at 520 eV. Each layer is relaxed in r²SCAN as a strained bulk crystal. Its band edges are those of a dielectric-dependent hybrid, which is PBE0 with its share of exact exchange set once to the inverse of the layer's electronic permittivity in r²SCAN. r²SCAN adds the shifts from a finer k-mesh and from spin–orbit coupling. The potentials at the atoms of an r²SCAN superlattice line up the two layers, whose middles are held while the interfaces relax, and the barriers are the mean of its two interfaces'."}, "check_against_measurements": {"summary": "The barrier for holes was compared with five measured junctions (Schafranek et al., 2011; Treske et al., 2015; Baniecki et al., 2017; Kim et al., 2019; Hoffmann et al., 2026), which are too few for a verdict. Two of the five are photoemission values that their authors think 0.3 and 0.4 eV too small, and two more junctions were left out since laboratories disagree. Its mean error was 0.58 eV in a value, more than the measured values' mean size of 0.34 eV, and 0.43 eV in a change between two junctions, which beats predicting no change (0.73 eV) only through one of the five. Two barriers calculated as 1.1 eV were measured as 0.16 and 0.30 eV, and one calculated as −0.54 eV as 0.15 eV. HSE06, which hadn't been chosen beforehand, did better on the same five, with 0.37 eV in a value and 0.16 eV in a change. The barrier for electrons did worse than predicting no change, with a mean error of 1.2 eV on six junctions, whose values were derived from valence offsets and gaps, or from tunnelling fits that their authors call underestimates (Kim et al., 2017 and 2019; Cho et al., 2021). Alloys and the gaps are unchecked.", "properties": {"barrier for holes": {"bar": "missed, with too few cases, an error in a change of 0.43 eV, against a bar of 0.35 and 0.73 for predicting no change, and an error in a value of 0.58 eV, against a bar of 0.17", "least_change_taken_as_resolved": "0.75 eV"}}, "failed": {"barrier for electrons": "an error in a change of 0.83 eV, against a bar of 0.13 and 0.27 for predicting no change"}}, "warnings": "An alloy is one small ordered cell, the interfaces are undoped, and the atoms don't vibrate. Whether a layer could be grown, or would relax its strain, separate or take another structure, is untested. Each bulk layer keeps a centre of inversion, so a ferroelectric is calculated unpolarised. The superlattice's free planes can polarise. In five junctions with a titanate, barring their moves in the plane changed the r²SCAN line-up by up to 0.05 eV. Relaxed in the DFT code's r²SCAN, eleven alloys' lattice constants lay from 0.1% below to 0.8% above the interpolated ones, so an alloy's strains can be out by that much. Two B cations in equal amounts are in rock-salt order, whose gap may be far from a random alloy's. The layers share an AO plane at one interface and a BO₂ plane at the other, and the barriers are the mean of the two. Those planes leave no charge even where the cations' valences differ, so any electron gas is left out.", "definitions": "The barrier for electrons is the second layer's conduction edge less the first's, and that for holes is the first's valence edge less the second's. Of the four methods, the last is the result, and the only one that the check against measurements speaks of. The substrate only sets the lattice in the plane. Strain is positive under tension, against a lattice that in an alloy is interpolated linearly between calculated ones.", "barriers_from_the_first_layer_into_the_second_eV": {"r²SCAN": {"electrons": -1.009, "holes": -0.653}, "HSE06": {"electrons": -0.974, "holes": -0.906}, "dielectric-dependent hybrid": {"electrons": -1.152, "holes": -1.136}, "that hybrid with spin–orbit coupling": {"electrons": -1.211, "holes": -1.134}}, "calculated_alignment": "straddling (type I)", "layers": [{"material": "CaZrO₃", "is_an_ordered_model_of_an_alloy": false, "strains_along_the_cell_vectors_in_the_plane_percent": [0.0, 0.0], "principal_strains_in_the_plane_percent": [-0.0, -0.0], "strain_along_the_growth_percent": -0.02, "mean_bonds_A": {"Zr–O": 2.099}, "mean_B_O_B_angles_degrees": {"in the plane": 146.1, "across the plane": 144.3}, "electronic_permittivity_r2scan": 4.26, "share_of_exact_exchange": 0.235, "orbitals_of_the_edges_r2scan": {"valence": {"O 2p": 0.99, "Zr 4p": 0.01}, "conduction": {"O 2p": 0.031, "Zr 4d": 0.968}}, "gap_eV": {"r²SCAN": 4.497, "HSE06": 5.56, "dielectric-dependent hybrid": 6.168, "that hybrid with spin–orbit coupling": 6.155}, "structure_before_relaxing_A": {"symbols": ["O", "O", "O", "O", "O", "O", "O", "O", "O", "O", "O", "O", "Zr", "Zr", "Zr", "Zr", "Ca", "Ca", "Ca", "Ca"], "cell": [[5.671, 0.0, 0.0], [0.0, 5.671, 0.0], [0.0, 0.0, 8.02]], "positions": [[1.275975, 1.559525, -0.2005], [4.111475, 1.275975, 0.2005], [1.559525, 4.395025, -0.2005], [4.395025, 4.111475, 0.2005], [0.28355, 0.0, 2.005], [2.55195, 2.8355, 2.005], [1.275975, 1.559525, 4.2105], [4.111475, 1.275975, 3.8095], [1.559525, 4.395025, 4.2105], [4.395025, 4.111475, 3.8095], [-0.28355, 0.0, 6.015], [3.11905, 2.8355, 6.015], [0.0, 0.0, 0.0], [2.8355, 2.8355, 0.0], [0.0, 0.0, 4.01], [2.8355, 2.8355, 4.01], [2.8355, 0.0, 2.005], [0.0, 2.8355, 2.005], [2.8355, 0.0, 6.015], [0.0, 2.8355, 6.015]]}, "structure_after_relaxing_A": {"symbols": ["O", "O", "O", "O", "O", "O", "O", "O", "O", "O", "O", "O", "Zr", "Zr", "Zr", "Zr", "Ca", "Ca", "Ca", "Ca"], "cell": [[5.671, 0.0, 0.0], [0.0, 5.671, 0.0], [0.0, 0.0, 8.018091]], "positions": [[1.128148, 1.7058, 7.564826], [3.963648, 1.1297, 0.453265], [1.707352, 4.5413, 7.564826], [4.542852, 3.9652, 0.453265], [0.603674, 0.229431, 2.004523], [2.231826, 3.064931, 2.004523], [1.128148, 1.7058, 4.46231], [3.963648, 1.1297, 3.555781], [1.707352, 4.5413, 4.46231], [4.542852, 3.9652, 3.555781], [5.067326, -0.229431, 6.013568], [3.439174, 2.606069, 6.013568], [0.0, 0.0, -0.0], [2.8355, 2.8355, -0.0], [0.0, 0.0, 4.009045], [2.8355, 2.8355, 4.009045], [2.89674, -0.261351, 2.004523], [-0.06124, 2.574149, 2.004523], [2.77426, 0.261351, 6.013568], [0.06124, 3.096851, 6.013568]]}}, {"material": "Sr₀.₅Pb₀.₅Sn₀.₅Ti₀.₅O₃", "is_an_ordered_model_of_an_alloy": true, "strains_along_the_cell_vectors_in_the_plane_percent": [0.51, 0.51], "principal_strains_in_the_plane_percent": [0.51, 0.51], "strain_along_the_growth_percent": -0.63, "mean_bonds_A": {"Sn–O": 2.058, "Ti–O": 1.968}, "mean_B_O_B_angles_degrees": {"in the plane": 167.1, "across the plane": 163.2}, "electronic_permittivity_r2scan": 5.38, "share_of_exact_exchange": 0.186, "orbitals_of_the_edges_r2scan": {"valence": {"O 2p": 0.719, "Pb 6s": 0.269}, "conduction": {"O 2s": 0.088, "O 2p": 0.045, "Sn 5s": 0.093, "Ti 3d": 0.682, "Pb 6p": 0.088}}, "gap_eV": {"r²SCAN": 2.836, "HSE06": 3.679, "dielectric-dependent hybrid": 3.88, "that hybrid with spin–orbit coupling": 3.81}, "structure_before_relaxing_A": {"symbols": ["O", "O", "O", "O", "O", "O", "O", "O", "O", "O", "O", "O", "Sn", "Ti", "Ti", "Sn", "Sr", "Pb", "Sr", "Pb"], "cell": [[5.671, 0.0, 0.0], [0.0, 5.671, 0.0], [0.0, 0.0, 7.95549]], "positions": [[1.275975, 1.559525, -0.198862], [4.111475, 1.275975, 0.198862], [1.559525, 4.395025, -0.198862], [4.395025, 4.111475, 0.198862], [0.283586, 0.0, 1.988873], [2.551914, 2.8355, 1.988873], [1.275975, 1.559525, 4.176607], [4.111475, 1.275975, 3.778883], [1.559525, 4.395025, 4.176607], [4.395025, 4.111475, 3.778883], [-0.283586, 0.0, 5.966618], [3.119086, 2.8355, 5.966618], [0.0, 0.0, 0.0], [2.8355, 2.8355, 0.0], [0.0, 0.0, 3.977745], [2.8355, 2.8355, 3.977745], [2.8355, 0.0, 1.988873], [0.0, 2.8355, 1.988873], [2.8355, 0.0, 5.966618], [0.0, 2.8355, 5.966618]]}, "structure_after_relaxing_A": {"symbols": ["O", "O", "O", "O", "O", "O", "O", "O", "O", "O", "O", "O", "Sn", "Ti", "Ti", "Sn", "Sr", "Pb", "Sr", "Pb"], "cell": [[5.671, 0.0, 0.0], [0.0, 5.671, 0.0], [-0.021583, -0.000576, 7.929542]], "positions": [[1.4355, 1.440858, 7.704376], [4.191993, 1.419521, 0.223254], [1.457424, 4.250903, 7.706288], [4.213917, 4.229566, 0.225166], [0.294407, 0.003644, 2.03136], [2.546526, 2.838249, 1.933838], [1.378183, 1.383924, 4.192873], [4.245542, 1.358396, 3.739619], [1.403875, 4.312028, 4.189923], [4.271234, 4.2865, 3.73667], [5.35501, -0.00422, 5.898182], [3.102891, 2.832175, 5.995704], [-0.0, 0.0, -0.0], [2.8355, 2.8355, 0.0], [-0.010792, -0.000288, 3.964771], [2.824708, 2.835212, 3.964771], [2.836831, -0.008751, 1.979886], [-0.070498, 2.828731, 1.982367], [2.812586, 0.008175, 5.949656], [0.048915, 2.841693, 5.947175]]}}], "superlattice": {"thicknesses_A": {"CaZrO₃": 22.0, "Sr₀.₅Pb₀.₅Sn₀.₅Ti₀.₅O₃": 25.8}, "atoms_held": [1, 3, 6, 8, 11, 14, 17, 20, 23, 26, 29, 31, 34, 36, 39, 42, 45, 48, 51, 53, 56, 59, 63, 66, 70, 73, 76, 79, 82, 85, 89, 92, 95, 98, 102, 105, 108, 111, 115, 118], "structure_before_relaxing_A": {"symbols": ["O", "O", "O", "O", "O", "O", "O", "O", "O", "O", "O", "O", "O", "O", "O", "O", "O", "O", "O", "O", "O", "O", "O", "O", "O", "O", "O", "O", "O", "O", "O", "O", "O", "Zr", "Zr", "Zr", "Zr", "Zr", "Zr", "Zr", "Zr", "Zr", "Zr", "Zr", "Ca", "Ca", "Ca", "Ca", "Ca", "Ca", "Ca", "Ca", "Ca", "Ca", "Ca", "O", "O", "O", "O", "O", "O", "O", "O", "O", "O", "O", "O", "O", "O", "O", "O", "O", "O", "O", "O", "O", "O", "O", "O", "O", "O", "O", "O", "O", "O", "O", "O", "O", "O", "O", "O", "O", "O", "O", "Sn", "Sn", "Sn", "Ti", "Ti", "Ti", "Ti", "Ti", "Ti", "Ti", "Sn", "Sn", "Sn", "Sr", "Sr", "Sr", "Pb", "Pb", "Pb", "Sr", "Sr", "Sr", "Sr", "Pb", "Pb", "Pb"], "cell": [[5.671, 0.0, 0.0], [0.0, 5.671, 0.0], [-0.070145, -0.001872, 47.820762]], "positions": [[1.058003, 1.703928, 47.367497], [1.128148, 1.7058, 7.564826], [1.128148, 1.7058, 15.582917], [3.963648, 1.1297, 8.471356], [3.963648, 1.1297, 16.489447], [1.637207, 4.539428, 47.367497], [1.707352, 4.5413, 7.564826], [1.707352, 4.5413, 15.582917], [4.542852, 3.9652, 8.471356], [4.542852, 3.9652, 16.489447], [0.603674, 0.229431, 2.004523], [0.603674, 0.229431, 10.022614], [0.603674, 0.229431, 18.040705], [2.231826, 3.064931, 2.004523], [2.231826, 3.064931, 10.022614], [2.231826, 3.064931, 18.040705], [1.128148, 1.7058, 4.46231], [1.128148, 1.7058, 12.480401], [1.128148, 1.7058, 20.498492], [3.963648, 1.1297, 3.555781], [3.963648, 1.1297, 11.573872], [3.963648, 1.1297, 19.591963], [1.707352, 4.5413, 4.46231], [1.707352, 4.5413, 12.480401], [1.707352, 4.5413, 20.498492], [4.542852, 3.9652, 3.555781], [4.542852, 3.9652, 11.573872], [4.542852, 3.9652, 19.591963], [5.067326, 5.441569, 6.013568], [5.067326, 5.441569, 14.031659], [3.439174, 2.606069, 6.013568], [3.439174, 2.606069, 14.031659], [3.439174, 2.606069, 22.04975], [0.0, 0.0, 0.0], [0.0, 0.0, 8.018091], [0.0, 0.0, 16.036182], [2.8355, 2.8355, 8.018091], [2.8355, 2.8355, 16.036182], [0.0, 0.0, 4.009045], [0.0, 0.0, 12.027136], [0.0, 0.0, 20.045227], [2.8355, 2.8355, 4.009045], [2.8355, 2.8355, 12.027136], [2.8355, 2.8355, 20.045227], [2.89674, 5.409649, 2.004523], [2.89674, 5.409649, 10.022614], [2.89674, 5.409649, 18.040705], [5.60976, 2.574149, 2.004523], [5.60976, 2.574149, 10.022614], [5.60976, 2.574149, 18.040705], [2.77426, 0.261351, 6.013568], [2.77426, 0.261351, 14.031659], [0.06124, 3.096851, 6.013568], [0.06124, 3.096851, 14.031659], [0.06124, 3.096851, 22.04975], [1.451687, 1.44129, 23.80697], [1.430104, 1.440714, 31.736512], [1.408521, 1.440138, 39.666054], [4.186597, 1.419377, 24.25539], [4.165014, 1.418801, 32.184932], [4.143431, 1.418225, 40.114474], [4.191993, 1.419521, 0.223254], [1.473611, 4.251335, 23.808882], [1.452028, 4.250759, 31.738424], [1.430445, 4.250183, 39.667966], [4.208521, 4.229422, 24.257302], [4.186938, 4.228846, 32.186844], [4.165355, 4.22827, 40.116386], [4.213917, 4.229566, 0.225166], [0.289011, 0.0035, 26.063496], [0.267428, 0.002924, 33.993038], [0.245845, 0.002348, 41.92258], [2.54113, 2.838105, 25.965974], [2.519547, 2.837529, 33.895516], [2.497964, 2.836953, 41.825058], [1.372787, 1.38378, 28.225009], [1.351204, 1.383204, 36.154551], [1.329621, 1.382628, 44.084093], [4.240146, 1.358252, 27.771755], [4.218563, 1.357676, 35.701297], [4.19698, 1.3571, 43.630839], [1.398479, 4.311884, 28.222059], [1.376896, 4.311308, 36.151601], [1.355313, 4.310732, 44.081143], [4.265838, 4.286356, 27.768806], [4.244255, 4.28578, 35.698348], [4.222672, 4.285204, 43.62789], [5.371197, 5.667212, 22.000776], [5.349614, 5.666636, 29.930318], [5.328031, 5.66606, 37.85986], [5.306448, 5.665484, 45.789402], [3.097495, 2.832031, 30.02784], [3.075912, 2.831455, 37.957382], [3.054329, 2.830879, 45.886924], [-0.005396, -0.000144, 24.032136], [-0.026979, -0.00072, 31.961678], [-0.048562, -0.001296, 39.89122], [2.830104, 2.835356, 24.032136], [2.808521, 2.83478, 31.961678], [2.786938, 2.834204, 39.89122], [2.8355, 2.8355, -0.0], [-0.016188, -0.000432, 27.996907], [-0.037771, -0.001008, 35.926449], [-0.059354, -0.001584, 43.855991], [2.819312, 2.835068, 27.996907], [2.797729, 2.834492, 35.926449], [2.776146, 2.833916, 43.855991], [2.831435, 5.662105, 26.012022], [2.809852, 5.661529, 33.941564], [2.788269, 5.660953, 41.871106], [5.595106, 2.828587, 26.014503], [5.573523, 2.828011, 33.944045], [5.55194, 2.827435, 41.873587], [2.828773, 0.008607, 22.05225], [2.80719, 0.008031, 29.981792], [2.785607, 0.007455, 37.911334], [2.764024, 0.006879, 45.840876], [0.043519, 2.841549, 29.979311], [0.021936, 2.840973, 37.908853], [0.000353, 2.840397, 45.838395]]}, "structure_after_relaxing_A": {"symbols": ["O", "O", "O", "O", "O", "O", "O", "O", "O", "O", "O", "O", "O", "O", "O", "O", "O", "O", "O", "O", "O", "O", "O", "O", "O", "O", "O", "O", "O", "O", "O", "O", "O", "Zr", "Zr", "Zr", "Zr", "Zr", "Zr", "Zr", "Zr", "Zr", "Zr", "Zr", "Ca", "Ca", "Ca", "Ca", "Ca", "Ca", "Ca", "Ca", "Ca", "Ca", "Ca", "O", "O", "O", "O", "O", "O", "O", "O", "O", "O", "O", "O", "O", "O", "O", "O", "O", "O", "O", "O", "O", "O", "O", "O", "O", "O", "O", "O", "O", "O", "O", "O", "O", "O", "O", "O", "O", "O", "O", "Sn", "Sn", "Sn", "Ti", "Ti", "Ti", "Ti", "Ti", "Ti", "Ti", "Sn", "Sn", "Sn", "Sr", "Sr", "Sr", "Pb", "Pb", "Pb", "Sr", "Sr", "Sr", "Sr", "Pb", "Pb", "Pb"], "cell": [[5.671, 0.0, 0.0], [0.0, 5.671, 0.0], [-0.070145, -0.001872, 47.820762]], "positions": [[1.200946, 1.696211, 47.622982], [1.128148, 1.7058, 7.564826], [1.133256, 1.701762, 15.560211], [3.963648, 1.1297, 8.471356], [3.958424, 1.131918, 16.49595], [1.654227, 4.485133, 47.636588], [1.707352, 4.5413, 7.564826], [1.699078, 4.539724, 15.586452], [4.542852, 3.9652, 8.471356], [4.539584, 3.972364, 16.497628], [0.558164, 0.220915, 2.025825], [0.603674, 0.229431, 10.022614], [0.596308, 0.272786, 18.029036], [2.320809, 3.002777, 1.962742], [2.231826, 3.064931, 10.022614], [2.230703, 3.041156, 18.031115], [1.143003, 1.673551, 4.463425], [1.128148, 1.7058, 12.480401], [1.058224, 1.790811, 20.490738], [3.931752, 1.074556, 3.555957], [3.963648, 1.1297, 11.573872], [3.951263, 1.155685, 19.650387], [1.699216, 4.504398, 4.439557], [1.707352, 4.5413, 12.480401], [1.744261, 4.605565, 20.314775], [4.580942, 3.909876, 3.56159], [4.542852, 3.9652, 11.573872], [4.51216, 4.008414, 19.614694], [5.058835, 5.43052, 6.016377], [5.067326, 5.441569, 14.031659], [3.44462, 2.596085, 6.006709], [3.439174, 2.606069, 14.031659], [3.286991, 2.808096, 22.113461], [0.032381, -0.081507, 0.060043], [0.0, -0.0, 8.018091], [-0.006507, 0.012087, 16.029109], [2.8355, 2.8355, 8.018091], [2.833668, 2.837199, 16.031748], [-0.020269, -0.010215, 4.024263], [0.0, 0.0, 12.027136], [0.021074, 0.009486, 20.010922], [2.857202, 2.819392, 4.007415], [2.8355, 2.8355, 12.027136], [2.791247, 2.839381, 20.031895], [2.869054, 5.414274, 1.915799], [2.89674, 5.409649, 10.022614], [2.888163, 5.408776, 18.070158], [5.619847, 2.576911, 1.928575], [5.60976, 2.574149, 10.022614], [5.594275, 2.601466, 18.067678], [2.760604, 0.253186, 5.992159], [2.77426, 0.261351, 14.031659], [0.07216, 3.087281, 5.996013], [0.06124, 3.096851, 14.031659], [0.007639, 3.040098, 22.189899], [1.285472, 1.607501, 23.709178], [1.430104, 1.440714, 31.736512], [1.450852, 1.4159, 39.695048], [4.04797, 1.301166, 24.254793], [4.165014, 1.418801, 32.184932], [4.199284, 1.493856, 40.122357], [4.018814, 1.294071, 0.370409], [1.55657, 4.33726, 23.791902], [1.452028, 4.250759, 31.738424], [1.382168, 4.223037, 39.663242], [4.323625, 4.108697, 24.297555], [4.186938, 4.228846, 32.186844], [4.095159, 4.314734, 40.090556], [4.413075, 4.052178, 0.423024], [0.302597, -0.049576, 26.058247], [0.267428, 0.002924, 33.993038], [0.230721, 0.123603, 41.923582], [2.531584, 2.82914, 25.967394], [2.519547, 2.837529, 33.895516], [2.519503, 2.881664, 41.841843], [1.376133, 1.349425, 28.22307], [1.351204, 1.383204, 36.154551], [1.32812, 1.463887, 44.085802], [4.219316, 1.295344, 27.809804], [4.218563, 1.357676, 35.701297], [4.225737, 1.461762, 43.628167], [1.405096, 4.283825, 28.225498], [1.376896, 4.311308, 36.151601], [1.37123, 4.406082, 44.064352], [4.29335, 4.234389, 27.761901], [4.244255, 4.28578, 35.698348], [4.192253, 4.40111, 43.693169], [5.289597, 5.465091, 22.057973], [5.35455, 5.586672, 29.932943], [5.328031, 5.66606, 37.85986], [5.32193, 5.827489, 45.807743], [3.097976, 2.829922, 30.027163], [3.075912, 2.831455, 37.957382], [3.083372, 2.824412, 45.927119], [-0.012182, 0.042563, 24.039911], [-0.026979, -0.00072, 31.961678], [-0.050316, 0.001832, 39.888839], [2.84323, 2.856714, 24.005953], [2.808521, 2.83478, 31.961678], [2.793835, 2.872244, 39.900514], [2.797659, 2.799042, 0.10173], [-0.012745, 0.026455, 28.007499], [-0.037771, -0.001008, 35.926449], [-0.058306, -0.01491, 43.864397], [2.825445, 2.813795, 27.993884], [2.797729, 2.834492, 35.926449], [2.77956, 2.897365, 43.887834], [2.841508, 5.614187, 26.041569], [2.809852, 5.661529, 33.941564], [2.786862, 5.71608, 41.875143], [5.632005, 2.913909, 26.02816], [5.573523, 2.828011, 33.944045], [5.576502, 2.702064, 41.88127], [2.81316, 0.157736, 22.129461], [2.808435, 0.010263, 29.986982], [2.785607, 0.007455, 37.911334], [2.775012, 0.093029, 45.820325], [0.039062, 2.934662, 29.975794], [0.021936, 2.840973, 37.908853], [-0.048884, 2.707459, 45.814381]]}}, "run_times": ["r²SCAN relaxation of a strained layer in the DFT code, 4 runs (20 atoms): 23 to 113 s each on 16 vCPUs (AMD EPYC, Intel Xeon).", "r²SCAN bands and permittivity of a strained layer in the DFT code, 2 runs (20 atoms): 126 to 131 s each on 16 vCPUs (Intel Xeon).", "r²SCAN, HSE06, dielectric-dependent hybrid and spin–orbit levels of a strained layer in the DFT code, 2 runs (20 atoms): 105 to 135 s each on 16 vCPUs (AMD EPYC).", "r²SCAN relaxation of the superlattice (120 atoms): 290 s on 16 vCPUs (Intel Xeon)."]}